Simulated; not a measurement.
{"formula": "CuPuCl6", "space_group": "C2/m", "property": "magnetic ordering temperature, exchange couplings and magnons", "method": {"name": "r²SCAN+U+rVV10 (U = 3 eV on Cu) fit to collinear orders' energies, with a classical Monte Carlo", "program": "The DFT code and UppASD 6.0.2", "known_error": "Our tests had too few crystals with such spins to give its error."}, "notes": ["The couplings are from the energies of collinear orders, with the relaxed crystal held. 23 runs were made, in cells of up to 32 atoms. The k-meshes have 24 to 100 points.", "The Curie–Weiss temperature is much rougher than an ordering temperature, and can have the wrong sign where couplings compete.", "With a U the couplings and magnons may still be too strong. Classical spins order too low, which can hide that in the temperature.", "The remaining notes are on the crystal's structure and ground state.", "A partly filled 5f shell has several states in r²SCAN, and a calculation can end in one that is up to 0.1 eV per atom above the lowest, with another gap and another ranking of the magnetic orders.", "r²SCAN puts the filled 5f levels of plutonium too high and the empty ones too low, so the real gap may be much wider than r²SCAN's, as it was by 1.5 to 2 eV in our tests of three dioxides.", "With spin–orbit coupling a gap in r²SCAN+U+rVV10 is usually too narrow, so it needn't be nearer the real one than the gap without.", "r²SCAN+U+rVV10 can choose the wrong magnetic order, or give one to a crystal that really has none."], "caution": "The crystal's structure or ground state is in some doubt; see the notes after the results.", "values": {"curie_temperature_K": null}, "structure": {"cell": {"a": 6.473, "b": 10.535, "c": 6.431, "beta": 110.58}, "sites": [["Cu", "2a", 0, 0, 0], ["Pu", "2d", 0, 0.5, 0.5], ["Cl", "4i", 0.2661, 0, 0.7429], ["Cl", "8j", 0.2139, 0.1572, 0.2246]], "relaxed_in": "r²SCAN+U+rVV10 (U = 3 eV on Cu)", "starting_structure": "a calculated one from the Alexandria database"}, "ground_state": {"method": "r²SCAN+U+rVV10", "program": "dft", "energy_above_hull_meV_per_atom": 52, "magnetic_order": "ferrimagnetic"}, "notes_on_the_results": {"notes": ["Because of the f moments of Pu, none of the figures below is given as a value.", "They are fitted to E = −Σ J e·e over pairs of unit vectors, so a positive J favours parallel spins. There are 11 couplings, out to 7.3 Å, which take in those of longer bonds. Of the couplings, 1 is too small to tell from none, and taken as none. The fit misses the energies by 0.01 meV per spin, where those energies span 15 meV per spin. The spins are Cu 1.0 and Pu 4.0 μB, by the orders' net moments. Spin–orbit coupling is left out, and the functional describes the f moments of Pu badly, so what follows may be far from the truth.", "The chief couplings in meV, each with the first atom's number of such neighbours and how their spins lie: Cu–Pu −5.70 (2 at 3.67 Å, opposed), −1.28 (2 at 5.30 Å, opposed), −0.23 (4 at 6.17 Å, opposed); Cu–Cu +0.06 (4 at 6.18 Å, parallel), −0.12 (2 at 6.47 Å, parallel), −0.36 (2 at 7.35 Å, parallel); Pu–Pu +0.03 (4 at 6.18 Å, parallel), +0.20 (2 at 6.43 Å, parallel), +0.28 (2 at 6.47 Å, parallel), −0.08 (2 at 7.35 Å, parallel).", "All of one atom's couplings add up to: Cu +14.2, Pu +15.8 meV. In such a sum each counts as positive where it favours this order. In the model, parallel spins lie 15 meV per spin above this order, with the structure held.", "In the model this order is stable against every small turn, so no spiral, canting or other order lies lower.", "In a classical Monte Carlo (UppASD) it orders at 33 K, against 58 K in mean field. The Curie–Weiss temperature is −24 K for these classical spins. In a ferrimagnet the Curie–Weiss temperature describes only the susceptibility far above the transition, and says little about the transition itself.", "Magnons, by UppASD's linear spin-wave theory without anisotropy: their band is 28 meV wide, and the stiffness D of ħω = Dq² is 48 meV Å², the geometric mean of three principal values that run from 20 to 93. That is an exchange stiffness A of 0.28 pJ/m.", "With the same couplings, quantum spins that all had one S would have mean-field and Curie–Weiss temperatures (S + 1)/S times as large as these classical ones. But the model's moments differ in size, and if the real spins do too, no such factor holds.", "The remaining notes are on the crystal's structure and ground state.", "The ground state's moments on plutonium are the spins alone, without the orbital moments that spin–orbit coupling brings. The real moments on plutonium, and their order, may be quite different, or they may vanish."]}, "run_times": {"this_property": ["r²SCAN+U+rVV10 single point, 2 runs (8 atoms, 100 k-points, spin-polarised): 1.9 min each on 4 vCPUs (Intel Xeon).", "r²SCAN+U+rVV10 single point, 21 runs (spin-polarised): from 50 s (16 atoms, 48 k-points) to 3.0 min (32 atoms, 24 k-points) on 16 vCPUs (Intel Xeon), summing to 34 min.", "UppASD, classical Heisenberg Monte Carlo temperature scan with the model's ground state and spin waves (2 spins and 17 couplings per cell, supercells of some thousands of spins): 17 s on 16 vCPUs (Intel Xeon).", "Together these used 9.5 vCPU-hours."]}}